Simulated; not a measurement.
{"formula": "Mg7Al", "space_group": "P-6m2", "property": "relaxed structure and formation energy", "method": {"name": "r²SCAN", "program": "dft", "known_error": "On alloys and other crystals with few anions or none in our tests, it missed measured formation enthalpies by 0.05 eV per atom and volumes by 1.5% on average. Its competing phases and elements may have used any of our builds. Put on one zero, their energies agreed within 0.13 meV per atom in nine of ten, but about one magnetic run in fifty ended in another state."}, "notes": ["A learned potential took the relaxation's first steps, and DFT finished it. No distortion of lower symmetry was looked for, except any that an order of spins or orbitals brings, so the crystal may be unstable against one.", "The hull is built from a list of measured and predicted phases of these elements, in the same method. Most of those were relaxed by a learned potential and then loosely by DFT, which in a few left the potential's cell as it was.", "The states at the Fermi level are averaged over about 0.1 eV.", "A label such as Mg1 counts that element's sites, in the structure's order.", "The formation energy is relative to hcp Mg and fcc Al.", "Our list of phases has no other structure of this formula, so none was compared.", "The relaxed crystal is itself among the listed phases, one from the Materials Project."], "structure": {"cell": {"a": 6.275, "c": 5.063}, "sites": [["Mg", "1a", 0, 0, 0], ["Mg", "3j", 0.4977, 0.5023, 0], ["Mg", "3k", 0.8337, 0.1663, 0.5], ["Al", "1d", "1/3", "2/3", 0.5]], "relaxed_in": "r²SCAN", "before_relaxation": {"source": "a calculated one from the Materials Project", "space_group": "P-6m2", "cell": {"a": 6.271, "c": 5.052}, "sites": [["Mg", "1a", 0, 0, 0], ["Mg", "3j", 0.4983, 0.5017, 0], ["Mg", "3k", 0.8335, 0.1665, 0.5], ["Al", "1d", "1/3", "2/3", 0.5]]}}, "values": {"formation_energy_eV_per_atom": 0.015, "energy_above_hull_meV_per_atom": 21, "cohesive_energy_eV_per_atom": 1.93, "band_gap_eV": 0.0, "states_at_fermi_level_per_eV_per_atom": 0.37, "unenhanced_sommerfeld_coefficient_mJ_per_K2_per_mol_of_atoms": 0.88, "density_g_per_cm3": 1.9, "volume_Å3_per_atom": 21.58, "magnetic_order": "none", "dimensions_of_bonding": 3, "is_polar": false, "nearest_neighbours_Å": {"Mg–Mg": 3.09, "Mg–Al": 3.1}, "neighbours": {"Mg1": "12 Mg (6 at 3.11 and 6 at 3.14 Å) [anticuboctahedron]", "Mg2": "10 Mg at 3.09 to 3.18 Å and 2 Al at 3.10 Å [anticuboctahedron]", "Mg3": "10 Mg at 3.11 to 3.14 Å and 2 Al at 3.14 Å [anticuboctahedron]", "Al": "12 Mg (6 at 3.10 and 6 at 3.14 Å) [anticuboctahedron]"}, "lowest_mixture_of_other_formulas": [{"formula": "Mg", "share_of_atoms": 0.688}, {"formula": "Mg3Al2", "space_group": "P4_132", "share_of_atoms": 0.312, "formation_energy_eV_per_atom": -0.018, "structure_is_from": "OQMD"}], "energy_above_that_mixture_meV_per_atom": 21}, "notes_on_the_results": {"notes": ["No moments survive from a start with parallel spins."]}, "run_times": {"relaxation_and_ground_state": ["The learned potential PET-MAD, first guess at the structure, which DFT may not use (8 atoms): 10 s on 4 vCPUs (AMD EPYC).", "r²SCAN single point, 3 runs (8 atoms): from 6 s (80 k-points, spin-polarised) to 14 s (252 k-points, spin-polarised, light settings) on 4 vCPUs, summing to 27 s.", "r²SCAN relaxation (8 atoms, 288 k-points, 5 steps): 19 s on 4 vCPUs (Intel Xeon).", "r²SCAN relaxation (8 atoms, 640 k-points, 5 steps): 10 s on 16 vCPUs (Intel Xeon).", "r²SCAN single point with band energies (8 atoms, 392 k-points, bands at 136 k-points): 11 s on 4 vCPUs (AMD EPYC).", "Together these used 7.1 vCPU-minutes."]}}